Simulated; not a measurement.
{"formula": "ZnInON", "space_group": "Pmc2_1", "property": "spontaneous polarisation and its reversal", "method": {"name": "r²SCAN, by the Berry phase along a path from a relaxed non-polar structure, at 0 K", "program": "The DFT code, with our own scripts for that structure, the path, the branch and the barrier", "known_error": "In our tests on 22 ferroelectric phases, the polarisation at 0 K was typically 28% from the one measured at finite temperature and usually too high, by half or more in all five with barriers under 5 meV per atom. At worst it was 6.6 times the measured one in SrBi₂Ta₂O₉ and 3.5 times in Sn₂P₂S₆, or 1.9 and 2.3 times other published values, which we took up only after seeing those misses. No measurement tests the barrier or the field."}, "notes": ["The polarisation is the change from the reference, a non-polar structure halfway to the reversed crystal, on the one branch that the Berry phase follows over 7 points of a path from there to the crystal, which are interpolated and not relaxed. It is the charge that this route carries, and one that moves other atoms, or turns whole molecules, can give another size or the opposite sign.", "The reference was relaxed with its symmetry held, and is given with its own axes, origin and order of sites.", "The shifts of the crystal's sites run from the reference to the crystal, and are measured from the mean of the O atoms.", "The reference is the top of the path. Another route could be easier.", "The ideal field comes from the path's steepest slope of the energy against the polarisation, with the whole crystal turning over at once. Real crystals switch at far lower fields, by moving the walls between domains, if they don't break down first.", "References were sought only in the crystal's primitive cell. An antipolar order that needs a larger cell wasn't tried, and could lie far lower, even below the crystal.", "The remaining notes are on the crystal's structure and ground state.", "The gap of an oxide of Zn, Cd, In or tetravalent Sn in r²SCAN is often half the real one."], "structure": {"cell": {"a": 3.453, "b": 5.809, "c": 5.452}, "sites": [["Zn", "2a", 0, 0.1772, 0], ["In", "2b", 0.5, 0.332, 0.4863], ["O", "2a", 0, 0.1568, 0.619], ["N", "2b", 0.5, 0.3168, 0.0973]], "relaxed_in": "r²SCAN", "starting_structure": "a calculated one from the Open Quantum Materials Database"}, "values": {"spontaneous_polarisation_μC_per_cm2": 94.7, "switching_barrier_upper_bound_meV_per_atom": 48.0, "polar_well_depth_upper_bound_meV_per_atom": 48.0, "ideal_switching_field_upper_bound_MV_per_cm": 16.1, "its_components_along_the_axes_μC_per_cm2": {"c": -94.7}, "quanta_between_branches_μC_per_cm2": {"c": 79.9}, "shifts_along_the_polarisation_Å": {"Zn": 0.65, "In": 0.72, "O": 0.0, "N": 0.12}, "reference_band_gap_eV": 0.43, "reference_energy_above_the_crystal_meV_per_atom": 48.0, "reference_structure": {"space_group": "Pmma", "cell": {"a": 4.67, "b": 3.624, "c": 6.148}, "sites": [["Zn", "2e", 0.25, 0, 0.1758], ["In", "2f", 0.25, 0.5, 0.6719], ["O", "2e", 0.25, 0, 0.8504], ["N", "2f", 0.25, 0.5, 0.3191]]}}, "ground_state": {"method": "r²SCAN", "program": "dft", "energy_above_hull_meV_per_atom": 51, "magnetic_order": "none"}, "notes_on_the_results": {"notes": ["The path has a gap at every point that was calculated.", "Another reference, in space group P4/mmm, lies 106 meV per atom above the crystal. Its unrelaxed path's barrier is 170 meV per atom. It gives the same polarisation."]}, "run_times": {"this_property": ["r²SCAN relaxation, 4 runs (8 atoms): from 10 s (168 k-points, 2 steps) to 20 s (168 k-points, 10 steps) on 4 vCPUs (AMD EPYC), summing to 61 s.", "r²SCAN single point, 3 runs: from 6 s (4 atoms, 768 k-points) to 13 s (8 atoms, 336 k-points) on 4 vCPUs (AMD EPYC), summing to 28 s.", "r²SCAN single point with band energies, 5 runs: from 5 s (4 atoms, 490 k-points, bands at 7 k-points) to 14 s (8 atoms, 224 k-points, bands at 212 k-points) on 4 vCPUs (AMD EPYC), summing to 43 s.", "r²SCAN single point with Berry-phase polarisation, 14 runs (8 atoms): from 12 s to 26 s (both of those: 972 k-points) on 4 vCPUs (AMD EPYC), summing to 5.0 min.", "Together these used 29 vCPU-minutes."]}}